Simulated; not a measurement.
{"material": "amorphous SiO₂/largely crystalline HfO₂ with an oxide layer of 50% La and 50% Sc", "family": "dipole layers between amorphous silica and largely crystalline hafnia", "design": {"dopant": "La", "codopant": "Sc", "share": 50}, "added_cations_1e14_per_cm2": {"La": 3.63, "Sc": 3.63}, "method": "Learned potentials made this structure. NEP89 quenched the two films, and PET-MAD relaxed them, and then, with every mass set to 25 u, melted the middle of the stack at 5000 K, held it at 3200 K for 4.5 ps, cooled it to 1400 K in 9 ps and then to 100 K, and relaxed it. r²SCAN at 500 eV (PAW, Γ point, dipole correction) then relaxed it for up to 12 steps, towards 0.12 eV/Å. Atoms tagged 0 stayed where the potentials put them, and those tagged 2 moved as one body. The undoped stacks' and crystalline oxides' values were calculated beforehand in the DFT code, with the same PAW files. A threshold shift is the vacuum step of a blank, which is the same stack with a layer of HfO₂, less this stack's.", "check_against_measurements": "This method missed its check: for six elements, differences between mean shifts were 0.32 V off, where 0.25 was allowed and predicting no change gives 0.44. That supports a large change's direction, and not its size. The other quantities are unchecked. Measured with Sc alone, in other stacks: −0.05 V for a whole film of its oxide, with fixed charge taken out (Adachi et al., ECS Transactions 11(4), 157, 2007).", "limits": "There is no silicon channel, gate metal or fixed charge, and the layer was put at the interface by hand. The potentials have no explicit long-range electrostatics. PET-MAD's energies favour large dipoles more than r²SCAN's do, so it probably exaggerates differences between layers. The slab's free faces can set its gap. The melt's height is fixed by an assumed volume for each oxide, which the added thickness mostly repeats.", "note": "This is one small glass. Its step scatters from glass to glass by 0.6 to 1.2 V, depending on the layer, so only the mean of many is a prediction. A state's shares are as the DFT code divides it among the atoms, and another division would give other shares.", "zero_of_the_shifts": "The blank only adds HfO₂ to HfO₂, which should shift nothing, yet its vacuum step lies 0.26 ± 0.05 V from that of the stack with no layer, for an unknown cause. So the zero of these shifts is unsure by about that much, and those from the blank were mostly more negative than the measured ones.", "threshold_shift_of_all_cells_V": {"mean": -0.437, "standard_error": 0.065, "cells": 128, "mean_from_the_stack_with_no_layer": -0.172}, "r2SCAN": {"vacuum_step_hafnia_less_silica_eV": -1.895, "slab_gap_eV": 3.795, "highest_filled_state_shares": {"Si": 0.01, "O": 0.91, "Hf": 0.01, "La": 0.06, "Sc": 0.02}, "lowest_empty_state_shares": {"Si": 0.0, "O": 0.39, "Hf": 0.56, "La": 0.0, "Sc": 0.05}, "threshold_shift_V": 0.654, "largest_force_left_eV_per_angstrom": 0.083, "dopants": {"La": {"effective_coordination_number": 5.31, "oxygen_bond_angstrom": 2.424, "share_of_its_oxygens_on_Si": 0.55, "share_of_its_oxygens_on_Hf": 0.7}, "Sc": {"effective_coordination_number": 4.69, "oxygen_bond_angstrom": 2.076, "share_of_its_oxygens_on_Si": 0.5, "share_of_its_oxygens_on_Hf": 0.65}}, "Si_O_Si_bridges": 37, "oxygens_on_one_Si": 22, "O_O_bonds": 0}, "structure_from_the_learned_potentials": {"cell_angstrom": [10.5, 10.5, 29.0], "elements": "Si Si O O O O Si Si O Si Si Si O O Si O O O O O Si Si Si O Si Si O O Si Si O Si O O O O O Si Si O O O O O O O O O O O Si O Si O O O Si O O O Si O O O O O O O O Si Si O O O O O Hf Hf Hf O O O Hf O O O O O Hf O Hf O Hf O O O O Hf O O Hf O Hf Hf Hf O O Hf Hf O Hf O O O O O Hf O O O O O Hf Hf Hf O Hf O Hf O O O O O O Hf O O O O O Hf O Hf O O La O O O Sc O O La La O O O Sc La O Sc Sc O", "tags": "11101110100010000010101010011111000100001110011001001010010111100110010111211111121212222121212112221222111211222212111221212112221111222222112111111111111111111111", "positions_angstrom": [[1.442, 9.065, 15.205], [8.056, 1.087, 9.122], [1.892, 5.697, 9.526], [2.651, 1.291, 7.17], [6.85, 9.722, 14.912], [8.164, 7.57, 12.801], [5.232, 9.085, 19.204], [8.625, 1.405, 6.06], [6.338, 9.21, 12.102], [2.862, 2.906, 7.1], [1.826, 6.92, 8.453], [10.411, 3.842, 6.01], [4.325, 0.473, 12.403], [6.499, 3.457, 7.334], [7.624, 4.631, 7.378], [4.256, 3.054, 6.179], [7.015, 5.874, 6.554], [8.949, 10.359, 5.638], [8.98, 9.856, 12.217], [7.37, 8.236, 5.512], [10.012, 10.493, 13.328], [3.783, 0.12, 7.207], [2.531, 4.247, 9.966], [3.461, 9.398, 6.176], [7.88, 8.749, 11.728], [7.291, 8.768, 8.718], [8.755, 1.414, 7.703], [5.79, 6.087, 13.131], [7.766, 0.421, 15.449], [7.709, 3.816, 10.144], [9.25, 0.275, 14.736], [4.671, 9.445, 12.192], [2.096, 7.242, 5.307], [6.136, 8.044, 7.828], [7.091, 1.838, 5.574], [7.911, 7.06, 15.225], [9.135, 4.276, 6.923], [0.604, 6.722, 5.794], [6.324, 7.329, 6.364], [3.176, 3.6, 8.559], [7.805, 4.168, 13.476], [0.605, 9.282, 13.742], [7.186, 2.35, 9.652], [7.843, 4.937, 8.941], [9.776, 2.42, 5.428], [7.768, 8.224, 10.188], [1.72, 8.303, 9.309], [1.421, 3.504, 6.593], [3.222, 7.095, 7.63], [9.173, 3.566, 10.745], [3.409, 7.758, 6.152], [8.639, 8.682, 7.759], [7.923, 3.409, 14.96], [4.869, 7.239, 5.643], [3.766, 8.798, 10.963], [10.0, 7.893, 5.529], [8.78, 8.806, 6.11], [1.916, 0.199, 10.434], [7.026, 10.352, 8.966], [6.62, 4.375, 11.221], [6.322, 4.609, 12.788], [4.398, 8.386, 13.387], [1.418, 3.215, 10.611], [5.224, 0.85, 6.983], [3.758, 9.966, 8.668], [2.098, 10.412, 15.72], [3.435, 4.521, 11.294], [0.204, 5.249, 5.174], [0.657, 6.54, 7.412], [2.754, 9.471, 9.847], [5.748, 2.313, 6.462], [9.295, 0.693, 10.022], [2.294, 7.92, 17.749], [1.848, 5.472, 17.271], [7.968, 2.476, 23.821], [5.054, 7.735, 18.358], [3.621, 6.736, 16.636], [1.835, 4.132, 19.002], [0.29, 0.767, 19.658], [1.229, 9.528, 20.291], [0.245, 1.284, 12.68], [2.718, 5.98, 23.815], [9.014, 7.849, 19.948], [10.409, 2.478, 23.764], [3.458, 2.36, 15.069], [7.97, 5.974, 23.816], [2.711, 9.479, 23.818], [10.363, 7.731, 21.807], [9.114, 7.728, 23.394], [0.136, 8.482, 16.035], [6.527, 9.475, 22.294], [10.285, 5.869, 15.756], [9.115, 0.725, 23.396], [3.482, 5.274, 15.156], [7.64, 4.222, 22.004], [5.233, 3.606, 13.498], [4.909, 2.418, 17.167], [3.861, 0.727, 23.394], [5.113, 0.726, 21.809], [7.642, 0.723, 22.008], [0.885, 4.166, 15.745], [5.114, 7.725, 21.807], [3.861, 7.728, 23.391], [3.864, 4.228, 23.395], [7.509, 0.636, 19.041], [0.359, 7.375, 19.394], [10.336, 4.678, 18.742], [1.278, 5.98, 22.288], [6.396, 7.878, 14.143], [2.274, 5.859, 20.068], [6.528, 5.974, 22.293], [7.641, 7.727, 22.006], [5.113, 4.226, 21.811], [10.365, 0.727, 21.808], [9.141, 9.942, 19.533], [10.41, 5.98, 23.761], [2.342, 7.866, 19.71], [6.403, 2.194, 20.01], [1.071, 2.568, 20.212], [2.391, 7.731, 22.0], [2.393, 0.73, 22.002], [5.262, 0.124, 18.604], [6.527, 2.473, 22.294], [5.375, 3.491, 18.721], [1.275, 9.48, 22.288], [9.05, 2.011, 19.408], [4.78, 3.769, 15.557], [10.405, 9.48, 23.763], [1.278, 2.479, 22.29], [2.716, 2.479, 23.82], [8.215, 6.044, 20.322], [5.307, 7.27, 15.745], [8.859, 7.446, 18.0], [3.587, 3.026, 19.521], [5.152, 9.475, 23.761], [9.115, 4.224, 23.391], [5.158, 2.475, 23.768], [5.16, 5.979, 23.767], [7.963, 9.476, 23.826], [2.392, 4.229, 22.004], [1.512, 3.898, 13.904], [8.823, 4.138, 19.816], [10.364, 4.225, 21.805], [0.314, 6.983, 17.381], [6.832, 4.245, 15.829], [4.715, 5.067, 17.486], [10.192, 4.339, 12.54], [7.295, 1.911, 14.928], [9.518, 3.409, 15.254], [1.616, 2.933, 17.196], [2.882, 1.379, 16.761], [3.856, 9.267, 20.094], [7.804, 0.511, 17.096], [3.009, 6.412, 13.08], [3.201, 2.372, 12.736], [7.272, 4.29, 18.6], [2.424, 7.748, 15.114], [6.7, 9.226, 20.016], [3.72, 0.893, 19.907], [6.996, 6.329, 17.189], [2.162, 0.727, 18.651], [0.415, 1.438, 10.649], [9.713, 7.335, 14.32], [0.485, 6.411, 13.049]]}, "structure_after_r2SCAN": {"cell_angstrom": [10.5, 10.5, 29.0], "elements": "Si Si O O O O Si Si O Si Si Si O O Si O O O O O Si Si Si O Si Si O O Si Si O Si O O O O O Si Si O O O O O O O O O O O Si O Si O O O Si O O O Si O O O O O O O O Si Si O O O O O Hf Hf Hf O O O Hf O O O O O Hf O Hf O Hf O O O O Hf O O Hf O Hf Hf Hf O O Hf Hf O Hf O O O O O Hf O O O O O Hf Hf Hf O Hf O Hf O O O O O O Hf O O O O O Hf O Hf O O La O O O Sc O O La La O O O Sc La O Sc Sc O", "tags": "11101110100010000010101010011111000100001110011001001010010111100110010111211111121212222121212112221222111211222212111221212112221111222222112111111111111111111111", "positions_angstrom": [[1.498, 8.927, 15.106], [8.064, 1.069, 9.117], [1.902, 5.698, 9.532], [2.651, 1.291, 7.17], [6.901, 9.59, 14.823], [8.184, 7.458, 12.724], [5.266, 8.906, 19.113], [8.625, 1.405, 6.06], [6.361, 9.124, 12.042], [2.862, 2.906, 7.1], [1.826, 6.92, 8.453], [10.411, 3.842, 6.01], [4.359, 0.377, 12.366], [6.499, 3.457, 7.334], [7.624, 4.631, 7.378], [4.256, 3.054, 6.179], [7.015, 5.874, 6.554], [8.949, 10.359, 5.638], [9.009, 9.755, 12.189], [7.37, 8.236, 5.512], [10.063, 10.391, 13.267], [3.783, 0.12, 7.207], [2.539, 4.243, 9.95], [3.461, 9.398, 6.176], [7.903, 8.667, 11.688], [7.291, 8.768, 8.718], [8.755, 1.414, 7.703], [5.823, 5.954, 13.11], [7.82, 0.277, 15.366], [7.746, 3.774, 10.096], [9.319, 0.129, 14.693], [4.701, 9.351, 12.15], [2.096, 7.242, 5.307], [6.136, 8.044, 7.828], [7.091, 1.838, 5.574], [7.965, 6.924, 15.148], [9.135, 4.276, 6.923], [0.604, 6.722, 5.794], [6.324, 7.329, 6.364], [3.176, 3.6, 8.559], [7.843, 4.03, 13.402], [0.673, 9.191, 13.65], [7.176, 2.323, 9.629], [7.843, 4.937, 8.941], [9.776, 2.42, 5.428], [7.79, 8.172, 10.147], [1.702, 8.315, 9.289], [1.421, 3.504, 6.593], [3.222, 7.095, 7.63], [9.225, 3.466, 10.641], [3.409, 7.758, 6.152], [8.639, 8.682, 7.759], [7.962, 3.261, 14.881], [4.869, 7.239, 5.643], [3.76, 8.731, 10.931], [10.0, 7.893, 5.529], [8.78, 8.806, 6.11], [1.943, 0.202, 10.452], [7.026, 10.352, 8.966], [6.672, 4.341, 11.172], [6.356, 4.49, 12.737], [4.444, 8.282, 13.337], [1.444, 3.197, 10.596], [5.224, 0.85, 6.983], [3.758, 9.966, 8.668], [2.19, 10.246, 15.627], [3.477, 4.49, 11.251], [0.204, 5.249, 5.174], [0.657, 6.54, 7.412], [2.754, 9.461, 9.841], [5.748, 2.313, 6.462], [9.286, 0.631, 10.02], [2.342, 7.736, 17.626], [1.885, 5.284, 17.165], [8.049, 2.275, 23.685], [5.072, 7.537, 18.299], [3.662, 6.561, 16.514], [1.885, 3.93, 18.872], [0.347, 0.56, 19.514], [1.286, 9.325, 20.155], [0.26, 1.2, 12.62], [2.799, 5.78, 23.678], [9.118, 7.639, 19.82], [10.49, 2.278, 23.628], [3.444, 2.249, 14.954], [8.05, 5.774, 23.68], [2.792, 9.279, 23.682], [10.444, 7.531, 21.671], [9.195, 7.527, 23.257], [0.189, 8.361, 15.942], [6.608, 9.275, 22.157], [10.382, 5.732, 15.599], [9.196, 0.524, 23.26], [3.521, 5.136, 15.03], [7.721, 4.022, 21.868], [5.274, 3.454, 13.399], [4.962, 2.229, 17.023], [3.942, 0.526, 23.258], [5.194, 0.525, 21.673], [7.723, 0.523, 21.872], [0.932, 3.995, 15.64], [5.195, 7.524, 21.671], [3.942, 7.528, 23.255], [3.945, 4.027, 23.259], [7.559, 0.441, 18.949], [0.45, 7.152, 19.27], [10.383, 4.453, 18.64], [1.359, 5.78, 22.152], [6.43, 7.743, 14.076], [2.35, 5.658, 19.946], [6.608, 5.774, 22.156], [7.722, 7.526, 21.87], [5.194, 4.025, 21.674], [10.446, 0.526, 21.672], [9.181, 9.73, 19.433], [10.491, 5.779, 23.625], [2.42, 7.662, 19.578], [6.473, 2.019, 19.894], [1.145, 2.345, 20.085], [2.472, 7.53, 21.863], [2.474, 0.529, 21.866], [5.303, -0.064, 18.488], [6.608, 2.272, 22.158], [5.429, 3.301, 18.569], [1.356, 9.28, 22.152], [9.105, 1.81, 19.302], [4.8, 3.618, 15.431], [10.486, 9.28, 23.627], [1.359, 2.278, 22.154], [2.797, 2.279, 23.683], [8.223, 5.851, 20.174], [5.351, 7.137, 15.684], [8.939, 7.258, 17.884], [3.655, 2.832, 19.386], [5.233, 9.275, 23.625], [9.196, 4.024, 23.255], [5.239, 2.275, 23.631], [5.241, 5.779, 23.631], [8.044, 9.275, 23.69], [2.473, 4.028, 21.868], [1.516, 3.785, 13.785], [8.853, 3.927, 19.683], [10.445, 4.024, 21.669], [0.378, 6.821, 17.239], [6.855, 4.091, 15.733], [4.745, 4.877, 17.367], [10.203, 4.305, 12.461], [7.35, 1.759, 14.829], [9.547, 3.27, 15.201], [1.678, 2.754, 17.09], [2.979, 1.218, 16.648], [3.903, 9.096, 20.01], [7.86, 0.347, 17.009], [3.027, 6.316, 12.951], [3.188, 2.257, 12.613], [7.332, 4.092, 18.446], [2.449, 7.594, 15.009], [6.732, 9.05, 19.912], [3.759, 0.709, 19.792], [7.039, 6.167, 17.102], [2.229, 0.53, 18.522], [0.4, 1.425, 10.594], [9.751, 7.246, 14.224], [0.528, 6.361, 12.928]]}, "run_times": ["melt and quench of 2 cells with the learned potential PET-MAD, 64 runs (164 atoms): 2,180 to 5,998 s each on 4 vCPUs (AMD EPYC, Intel Xeon).", "r²SCAN relaxation, 128 runs (164 atoms): 141 to 934 s each on 16 vCPUs (AMD EPYC, Intel Xeon).", "HSE06 single point, 4 runs (164 atoms): 595 to 769 s each on 16 vCPUs (AMD EPYC, Intel Xeon)."]}